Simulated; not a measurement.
{"formula": "K2HgSe2", "space_group": "C2/m", "property": "electric field gradients and quadrupole couplings", "method": {"name": "r²SCAN+rVV10", "program": "dft", "known_error": "These runs use's own PAW data, which differ from the ground state's."}, "notes": ["The gradients are for atoms at rest. Vzz is the tensor's principal value of largest size. A coupling is the size of eQVzz/h, for the isotope's tabulated quadrupole moment Q (Stone, IAEA, INDC(NDS)-0833, 2021).", "Spin–orbit coupling is left out, which can move the gradients at and beside Hg. In our tests it moved some heavy elements' by next to nothing, and Bi's in Bi₂Se₃ by over half.", "We haven't compared a gradient at Hg with measurement, so the known error doesn't cover it.", "The remaining notes are on the crystal's structure and ground state.", "The gap in r²SCAN+rVV10 is typically 20 to 30% too narrow, by our tests."], "caution": "The crystal's structure or ground state is in some doubt; see the notes after the results.", "values": {"sites": {"K": {"Vzz_1e21_V_per_m2": 2.58, "asymmetry": 0.29, "isotope": "39K", "quadrupole_coupling_size_MHz": 3.76, "highest_NQR_line_MHz": 1.9}, "Hg": {"Vzz_1e21_V_per_m2": -72.8, "asymmetry": 0.04, "Vzz_axis": "towards a neighbouring Se", "isotope": "201Hg", "quadrupole_coupling_size_MHz": 681, "highest_NQR_line_MHz": 340}, "Se": {"Vzz_1e21_V_per_m2": 35.6, "asymmetry": 0.05}}}, "structure": {"cell": {"a": 6.707, "b": 6.602, "c": 8.43, "beta": 106.36}, "sites": [["K", "4i", 0.282, 0, 0.6853], ["Hg", "2a", 0, 0, 0], ["Se", "4i", 0.2177, 0, 0.2835]], "relaxed_in": "r²SCAN+rVV10", "starting_structure": "a calculated one from the Alexandria database"}, "ground_state": {"method": "r²SCAN+rVV10", "program": "dft", "energy_above_hull_meV_per_atom": 22, "magnetic_order": "none"}, "notes_on_the_results": {"notes": ["The remaining notes are on the crystal's structure and ground state.", "The crystal lies 22 meV per atom above another structure of this formula, one from our own calculations in space group Pbam."]}, "run_times": {"this_property": ["r²SCAN+rVV10 single point with electric field gradients (5 atoms, 243 k-points): 11 s on 4 vCPUs (Intel Xeon)."]}}